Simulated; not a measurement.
{"formula": "Zn2SnO4", "space_group": "P4_122", "property": "a dopant's or impurity's charge states, levels and formation energy", "of": {"defect": "Fe on Zn's site", "site": ["Zn", "4a", 0, 0.225, 0]}, "series": ["Guests on Zn's site in Zn2SnO4 (P4_122)", "Fe on Zn's site in different crystals"], "results": {"r²SCAN": {"method": {"name": "r²SCAN supercell at one k-point, searched from several starting structures in PBEsol, corrected for its size, and set against HSE06's band edges", "program": "VASP 6.6.1 for the supercells and the alignment of the band edges, and our DFT code for the host's permittivities, gap in HSE06 and competing phases, with our own scripts for the search, the relaxations and the size correction", "known_error": "As it's run here, against 45 measured levels of 3d metals on a site (19 in Si or Ge), this method was 0.21 eV off on average, or 17% of the gap (101% at worst), and mostly too high, where guessing mid-gap is 24% off. Any that it didn't find in the gap (8) count as at its edge. That missed our pass mark, since it often mistook the change from one guest to another. As it's run here, 30 levels of 3d metals were 0.19 eV from measured ones on average, or 22% of their mean depth, and mostly too high. Any that it didn't find in the gap (1) count as at its edge. The tests of the method as it's run here weren't blind: the calculation, and our rules for which values count, were refined after results on those cases had been seen, though nothing was fitted to them. With earlier builds and no larger supercell, a blind test passed our mark on 28 levels of Ti to Cu, nearly all in tetrahedral semiconductors, whose depths were 0.18 eV from measured ones on average (21% of the mean depth), though both in gaps of over 3.5 eV were 0.8 eV too high. Formation energies were checked only for 8 interstitial 3d metals in Si, and were 0.43 eV (16%) from measured ones on average, and mostly too low.", "formation_energies": "They are VASP's, all lowered by 0.07 eV, which is our DFT code's difference from it on single points at a charge of +1, each with its own elements. That is because VASP's PAW files here are lighter. At a charge of +3 the shifted energy still lies about 0.19 eV above our DFT code's."}, "values": {"host_band_gap_in_HSE06_eV": 3.27, "stable_charges": [3, 2, 1, 0], "transition_levels": [{"charges": "+3/+2", "above_valence_band_eV": 0.23, "below_conduction_band_eV": 3.04}, {"charges": "+2/+1", "above_valence_band_eV": 0.69, "below_conduction_band_eV": 2.58}, {"charges": "+1/0", "above_valence_band_eV": 2.97, "below_conduction_band_eV": 0.3}], "formation_energy_with_fermi_level_at_valence_band_top_eV": {"+3": -3.6, "+2": -3.37, "+1": -2.67, "0": 0.29}, "formation_energy_with_fermi_level_in_mid_gap_eV": -1.04, "growth_for_these_energies": {"favours_the_defect": "most", "chemical_potentials_from_elements_at_0_K_eV": {"Fe": -0.11, "Zn": -0.48}, "in_equilibrium_with": ["the phases into which the crystal would decompose, in its place", "elemental Sn", "solid ZnO from the Materials Project", "solid Fe₃O₄ from the Materials Project", "solid SnO₂ from the Materials Project"]}, "unpaired_electrons": {"+3": 3, "+2": null, "+1": 5, "0": 4}, "capture_of_a_carrier": {"charge_before": 0, "captures": "hole", "zero_phonon_line_eV": 2.97, "relaxation_energy_eV": 0.59, "mean_phonon_energy_meV": 63, "huang_rhys_factor": 9.4, "classical_barrier_to_nonradiative_capture_eV": 2.37, "emission_peak_if_radiative_eV": 2.37, "emission_width_at_300_K_eV": 0.5}, "further_charges_may_be_stable": true}, "bader_charges": {"method": "Bader's partition of r²SCAN's density in our DFT code, on VASP's structures and spins, in units of e. They are usually much smaller than formal charges.", "by_the_cell's_charge": {"+3": {"guest": 1.92, "atom_that_it_replaces": 1.35, "nearest_neighbours": [{"element": "O", "count": 6, "mean_charge": -1.15, "in_the_perfect_crystal": -1.31}]}, "+2": {"guest": 1.81, "atom_that_it_replaces": 1.35, "nearest_neighbours": [{"element": "O", "count": 6, "mean_charge": -1.19, "in_the_perfect_crystal": -1.31}]}, "+1": {"guest": 1.86, "atom_that_it_replaces": 1.35, "nearest_neighbours": [{"element": "O", "count": 6, "mean_charge": -1.29, "in_the_perfect_crystal": -1.31}]}, "0": {"guest": 1.51, "atom_that_it_replaces": 1.35, "nearest_neighbours": [{"element": "O", "count": 6, "mean_charge": -1.31, "in_the_perfect_crystal": -1.31}]}}}, "second_code": {"method": "Our DFT code repeated the stable states in r²SCAN as single points on VASP's structures and spins, with its own PAW files and its own energies of the elements. It then searched each for a lower electronic state, with the spin free and the atoms held. The structures, the band edges, any change in a larger supercell and any hydrogen-like estimate are taken from the first calculation, so those aren't checked.", "levels_above_valence_band": {"(+3/+2)": {"VASP_eV": 0.23, "dft_eV": 0.27, "difference_as_percent_of_the_gap": 1.3}, "(+2/+1)": {"VASP_eV": 0.69, "dft_eV": 0.84, "difference_as_percent_of_the_gap": 4.6}, "(+1/0)": {"VASP_eV": 2.97, "dft_eV": 3.05, "difference_as_percent_of_the_gap": 2.4}}, "formation_energy_from_the_elements_in_mid_gap": {"VASP_eV": -0.6, "dft_eV": -0.67, "difference_as_percent": -12.6}, "search_by_charge": {"+3": "It found no state more than 0.05 eV lower.", "+2": "It found no state more than 0.05 eV lower.", "+1": "It found no state more than 0.05 eV lower.", "0": "It found no state more than 0.05 eV lower."}}}, "HSE06": {"method": {"name": "HSE06 supercell at one k-point, with the atoms relaxed from where r²SCAN left them after a search in PBEsol, and also from where the other hybrid did, and corrected for its size", "program": "Our DFT code, after the semilocal runs in VASP 6.6.1, with our own scripts for the search, the relaxations and the size correction", "known_error": "As it's run here, against 45 measured levels of 3d metals on a site (19 in Si or Ge), this method was 0.18 eV off on average, or 16% of the gap (101% at worst), where guessing mid-gap is 24% off. Any that it didn't find in the gap (7) count as at its edge. That missed our pass mark, since it often mistook the change from one guest to another. As it's run here, 30 levels of 3d metals were 0.18 eV from measured ones on average, or 21% of their mean depth. Any that it didn't find in the gap (5) count as at its edge. The tests of the method as it's run here weren't blind: the calculation, and our rules for which values count, were refined after results on those cases had been seen, though nothing was fitted to them."}, "values": {"host_band_gap_eV": 3.31, "stable_charges": [2, 1, 0], "transition_levels": [{"charges": "+2/+1", "above_valence_band_eV": 0.01, "below_conduction_band_eV": 3.3}, {"charges": "+1/0", "above_valence_band_eV": 2.78, "below_conduction_band_eV": 0.53}], "capture_of_a_carrier": {"charge_before": 0, "captures": "hole", "zero_phonon_line_eV": 2.78, "relaxation_energy_eV": 0.9, "mean_phonon_energy_meV": 64, "huang_rhys_factor": 14.0, "classical_barrier_to_nonradiative_capture_eV": 0.98, "emission_peak_if_radiative_eV": 1.88, "emission_width_at_300_K_eV": 0.62}}}, "DD-RSH-CAM": {"method": {"name": "DD-RSH-CAM supercell at one k-point, with the atoms relaxed from where r²SCAN left them after a search in PBEsol, and also from where the other hybrid did, and corrected for its size", "program": "Our DFT code, after the semilocal runs in VASP 6.6.1, with our own scripts for the search, the relaxations and the size correction", "known_error": "As it's run here, against 42 measured levels of 3d metals on a site (19 in Si or Ge), this method was 0.23 eV off on average, or 19% of the gap (89% at worst), where guessing mid-gap is 24% off. Any that it didn't find in the gap (7) count as at its edge. That missed our pass mark, since it often mistook the change from one guest to another. It gave no value for 3 more. As it's run here, 27 levels of 3d metals were 0.44 eV from measured ones on average, or 51% of their mean depth. We count that as a miss. Any that it didn't find in the gap (7) count as at its edge. It gave no value for 3 more, which may be the harder ones. The tests of the method as it's run here weren't blind: the calculation, and our rules for which values count, were refined after results on those cases had been seen, though nothing was fitted to them."}, "values": {"host_band_gap_eV": 4.78, "stable_charges": null, "transition_levels": [{"charges": "+1/0", "above_valence_band_eV": 4.27, "below_conduction_band_eV": 0.51}]}}}, "agreement": "The functionals r²SCAN and HSE06 agree that this defect can turn positive (a donor level), but not on its charges: in r²SCAN it is stable at a charge of +3, +2, +1 and 0; in HSE06 at +2, +1 and 0. A level counts here however deep it is, and needn't dope the crystal. Further charges may be stable in r²SCAN. The defect has no settled list of charges in DD-RSH-CAM. Of the levels that can be compared, (+2/+1) differs most: r²SCAN and HSE06 put it 21% and 0% of the way up their gaps, and differ by 21% of the gap. These results aren't independent: the hybrids start from r²SCAN's structures and spins, or from each other's, and try no other charge, and r²SCAN takes HSE06's band edges. At a charge of +4 their spins differ, with a net moment of 0 μB in r²SCAN, 4 μB in HSE06 and 6 μB in DD-RSH-CAM. At a charge of +3 their spins differ, with a net moment of 3 μB in r²SCAN, 3 μB in HSE06 and 7 μB in DD-RSH-CAM. At a charge of +2 their spins differ, with a net moment of 2 μB in r²SCAN, 2 μB in HSE06 and 6 μB in DD-RSH-CAM.", "formation_energy_from_the_elements_in_mid_gap": {"about": "The guest comes from its element at 0 K, and any atom that it replaces returns to its own, so no compound limits their chemical potentials. The Fermi level is in the middle of HSE06's gap, and each method has its own lowest charge there. The elements have r²SCAN's structures and magnetic orders in each method, but for weak moments and moves worth under 0.05 eV, and any change that r²SCAN found in a larger supercell is added in each. Unless it's noted otherwise, the r²SCAN and rev-vdW-DF2 values are VASP's, shifted by our DFT code's difference from it on single points in r²SCAN. The HSE06 value comes from the same code and supercells as its levels, with no dispersion forces. The rev-vdW-DF2 value comes from single points in VASP on r²SCAN's structures and spins, at each charge within 0.5 eV of the lowest in r²SCAN. HSE06's and rev-vdW-DF2's formation energies haven't been checked against measurements. HSE06's value rests on elemental Fe, and a hybrid is poorly suited to a magnetic metal.", "r²SCAN": {"program": "VASP, shifted towards our DFT code", "charge": 1, "energy_eV": -0.67}, "HSE06": {"program": "our DFT code", "charge": 1, "energy_eV": -1.29, "by_charge_with_fermi_level_at_valence_band_top_eV": {"+2": -2.96, "+1": -2.95, "0": -0.17}}, "rev-vdW-DF2": {"program": "VASP, shifted towards our DFT code", "charge": 1, "energy_eV": -0.11}, "agreement": {"on_the_sign": "they agree", "spread_eV": 1.18, "spread_as_percent_of_the_mean_size": 171}}, "explaining_quantities": {"about": "These are for the first supercell, and the charges that came out stable, except those whose energy is only an estimate. Each functional relaxes from the last one's structure, and stops once it's predicted to gain under 8 meV more (16 in r²SCAN, after its first step), so distances may be a few hundredths of an Å off its own minimum, or still the last one's. One k-point can split bonds that should be equal, by as much as 6% for a soft centre in a narrow gap, and so a splitting of that size doesn't show a real distortion. A guest's move off its site may be false too. Orbitals are Kohn–Sham ones at the supercell's one k-point, which misses the band edges, and count from that functional's own valence-band top with no correction for the cell's charge, so they aren't transition levels. The nearest atoms needn't all be bonded.", "host_band_edges_on_r²SCAN's_structure_with_the_mean_potentials_aligned": {"r²SCAN": {"valence_band_top_eV": 0.0, "conduction_band_bottom_eV": 2.01}, "HSE06": {"valence_band_top_eV": -0.96, "conduction_band_bottom_eV": 2.31}}, "host_static_permittivity_in_r²SCAN_principal_values": [10.9, 10.9, 10.9], "r²SCAN": {"moments_and_shares": "within VASP's atomic spheres", "nearest_atoms_of_the_replaced_atom_Å": {"O": [2.05, 2.05, 2.11, 2.11, 2.22, 2.22]}, "by_charge": {"+3": {"nearest_atoms_Å": {"O": [1.86, 1.86, 1.9, 1.9, 1.97, 1.97]}, "guest_off_its_site_Å": 0.09, "largest_move_of_a_host_atom_Å": 0.26, "the_cell's_moment_μB": 3, "moment_on_the_guest_μB": 2.46, "highest_filled_orbital": {"eV": -0.02, "percent_on_the_guest": 0}, "lowest_empty_orbital": {"eV": 0.08, "percent_on_the_guest": 71}}, "+2": {"is_settled": false, "nearest_atoms_Å": {"O": [1.9, 1.9, 1.9, 1.9, 1.98, 1.98]}, "guest_off_its_site_Å": 0.1, "largest_move_of_a_host_atom_Å": 0.23, "the_cell's_moment_μB": 2, "moment_on_the_guest_μB": 1.88, "highest_filled_orbital": {"eV": -0.04, "percent_on_the_guest": 48}, "lowest_empty_orbital": {"eV": 1.04, "percent_on_the_guest": 84}}, "+1": {"nearest_atoms_Å": {"O": [1.96, 1.96, 2.03, 2.04, 2.15, 2.16]}, "guest_off_its_site_Å": 0.01, "largest_move_of_a_host_atom_Å": 0.09, "the_cell's_moment_μB": 5, "moment_on_the_guest_μB": 4.12, "highest_filled_orbital": {"eV": -0.05, "percent_on_the_guest": 11}, "lowest_empty_orbital": {"eV": 1.8, "percent_on_the_guest": 90}}, "0": {"nearest_atoms_Å": {"O": [2.05, 2.05, 2.08, 2.08, 2.19, 2.19]}, "guest_off_its_site_Å": 0.04, "largest_move_of_a_host_atom_Å": 0.03, "the_cell's_moment_μB": 4, "moment_on_the_guest_μB": 3.73, "highest_filled_orbital": {"eV": 2.61, "percent_on_the_guest": 80}, "lowest_empty_orbital": {"eV": 2.72, "percent_on_the_guest": 0}}}}, "HSE06": {"moments_and_shares": "Hirshfeld's and Voronoi's, in our DFT code", "nearest_atoms_of_the_replaced_atom_Å": {"O": [2.05, 2.05, 2.11, 2.11, 2.22, 2.22]}, "by_charge": {"+2": {"nearest_atoms_Å": {"O": [1.88, 1.88, 1.89, 1.89, 1.97, 1.97]}, "guest_off_its_site_Å": 0.1, "largest_move_of_a_host_atom_Å": 0.23, "the_cell's_moment_μB": 2, "moment_on_the_guest_μB": 2.01, "highest_filled_orbital": {"eV": -0.04, "percent_on_the_guest": 0}, "lowest_empty_orbital": {"eV": 2.72, "percent_on_the_guest": 49}}, "+1": {"nearest_atoms_Å": {"O": [1.97, 1.96, 2.03, 2.03, 2.14, 2.14]}, "guest_off_its_site_Å": 0.0, "largest_move_of_a_host_atom_Å": 0.09, "the_cell's_moment_μB": 5, "moment_on_the_guest_μB": 4.22, "highest_filled_orbital": {"eV": -0.05, "percent_on_the_guest": 0}, "lowest_empty_orbital": {"eV": 3.76, "percent_on_the_guest": 76}}, "0": {"nearest_atoms_Å": {"O": [2.09, 2.09, 2.1, 2.1, 2.21, 2.21]}, "guest_off_its_site_Å": 0.04, "largest_move_of_a_host_atom_Å": 0.02, "the_cell's_moment_μB": 4, "moment_on_the_guest_μB": 3.63, "highest_filled_orbital": {"eV": 2.37, "percent_on_the_guest": 87}, "lowest_empty_orbital": {"eV": 4.04, "percent_on_the_guest": 0}}}}, "DD-RSH-CAM": {"moments_and_shares": "Hirshfeld's and Voronoi's, in our DFT code", "nearest_atoms_of_the_replaced_atom_Å": {"O": [2.05, 2.05, 2.12, 2.12, 2.22, 2.22]}, "by_charge": {"+4": {"is_settled": false, "nearest_atoms_Å": {"O": [1.94, 1.96, 1.97, 2.08, 2.09, 2.19]}, "guest_off_its_site_Å": 0.12, "largest_move_of_a_host_atom_Å": 0.24, "the_cell's_moment_μB": 6, "moment_on_the_guest_μB": 4.41, "highest_filled_orbital": {"eV": 0.19, "percent_on_the_guest": 0}, "lowest_empty_orbital": {"eV": 3.51, "percent_on_the_guest": 1}}, "+1": {"is_settled": false, "nearest_atoms_Å": {"O": [1.98, 1.98, 2.03, 2.03, 2.11, 2.11]}, "guest_off_its_site_Å": 0.03, "largest_move_of_a_host_atom_Å": 0.1, "the_cell's_moment_μB": 5, "moment_on_the_guest_μB": 4.42, "highest_filled_orbital": {"eV": -0.04, "percent_on_the_guest": 0}, "lowest_empty_orbital": {"eV": 5.46, "percent_on_the_guest": 0}}, "0": {"is_settled": false, "nearest_atoms_Å": {"O": [2.1, 2.1, 2.11, 2.1, 2.21, 2.21]}, "guest_off_its_site_Å": 0.04, "largest_move_of_a_host_atom_Å": 0.03, "the_cell's_moment_μB": 4, "moment_on_the_guest_μB": 3.72, "highest_filled_orbital": {"eV": 2.18, "percent_on_the_guest": 87}, "lowest_empty_orbital": {"eV": 5.53, "percent_on_the_guest": 0}}}}}, "structure": {"host": {"relaxed_in": "r²SCAN", "relaxed_by": "our DFT code", "cell": {"a": 6.133, "c": 8.615}, "sites": [["Zn", "4a", 0, 0.225, 0], ["Zn", "4c", 0.2538, 0.2538, 0.375], ["Sn", "4b", 0.5, 0.2339, 0], ["O", "8d", 0.0103, 0.2554, 0.7561], ["O", "8d", 0.2574, 0.4776, 0.9901]], "starting_structure": "a calculated one from the Alexandria database"}, "defect_in_r²SCAN": {"supercell_vectors_Å": [[6.133, 6.133, -8.615], [6.133, -6.133, -8.615], [-6.133, 6.133, -8.615]], "the_16_nearest_atoms_from_the_guest_by_charge_Å": {"+3": [["O", 1.37, -1.26, 0.02], ["O", -1.37, -1.26, -0.02], ["O", 0.01, 0.1, -1.89], ["O", -0.01, 0.1, 1.89], ["O", -1.41, 1.37, 0.05], ["O", 1.41, 1.37, -0.05], ["Zn", -1.43, -1.47, 2.21], ["Zn", 1.43, -1.47, -2.22], ["Sn", 1.44, 1.63, -2.17], ["Sn", -1.44, 1.63, 2.17], ["Sn", 3.08, -0.01, 0.01], ["Sn", -3.08, -0.01, -0.01], ["O", -2.86, 0.09, 2.04], ["O", 2.86, 0.09, -2.04], ["Zn", 1.52, -3.06, 1.13], ["Zn", -1.52, -3.06, -1.13]], "+2, not settled": [["O", 0.0, 0.09, -1.89], ["O", -0.01, 0.09, 1.89], ["O", 1.4, -1.29, 0.02], ["O", -1.4, -1.29, -0.02], ["O", 1.44, 1.37, -0.05], ["O", -1.44, 1.36, 0.05], ["Zn", 1.41, -1.49, -2.18], ["Zn", -1.42, -1.49, 2.18], ["Sn", 1.44, 1.61, -2.16], ["Sn", -1.45, 1.61, 2.16], ["Sn", 3.07, -0.04, 0.01], ["Sn", -3.08, -0.04, 0.0], ["O", 2.87, 0.08, -2.05], ["O", -2.87, 0.08, 2.05], ["Zn", 1.52, -3.06, 1.11], ["Zn", -1.53, -3.06, -1.11]], "+1": [["O", -1.5, -1.26, 0.01], ["O", 1.5, -1.26, -0.01], ["O", 0.04, 0.2, -2.02], ["O", -0.04, 0.2, 2.03], ["O", -1.52, 1.52, 0.08], ["O", 1.53, 1.52, -0.08], ["Zn", -1.41, -1.37, 2.19], ["Zn", 1.41, -1.37, -2.19], ["Sn", -3.08, 0.08, 0.0], ["Sn", 3.09, 0.07, 0.0], ["Sn", 1.44, 1.71, -2.16], ["Sn", -1.44, 1.71, 2.16], ["Zn", -1.56, -2.95, -1.1], ["Zn", 1.56, -2.95, 1.1], ["O", -2.9, 0.2, 2.06], ["O", 2.91, 0.2, -2.06]], "0": [["O", -1.56, -1.33, 0.03], ["O", 1.56, -1.33, -0.03], ["O", -0.05, 0.16, 2.07], ["O", 0.05, 0.16, -2.07], ["O", 1.58, 1.52, -0.08], ["O", -1.58, 1.52, 0.08], ["Zn", -1.39, -1.41, 2.15], ["Zn", 1.39, -1.41, -2.15], ["Sn", 1.44, 1.66, -2.15], ["Sn", 3.07, 0.02, 0.0], ["Sn", -1.44, 1.66, 2.15], ["Sn", -3.07, 0.02, 0.0], ["Zn", 1.56, -2.97, 1.08], ["Zn", -1.56, -2.97, -1.08], ["O", -2.92, 0.16, 2.07], ["O", 2.92, 0.16, -2.07]]}}}, "notes": {"on all the methods": ["Charges from +4 to −2 were calculated, in a supercell of 112 atoms whose images lie 12.2 Å apart. There, at one mean-value k-point, away from Γ, VASP relaxed 113 defect structures with PBEsol, and then, with r²SCAN, the best at each charge that the defect held. A relaxation stops, often at its first step in the second functional, once it is predicted to gain under 4 meV more in the first or 8 meV in the second (16 after its first step), and that gain is counted. One that runs out of steps may have up to 50 meV left. The size correction (after Kumagai and Oba) uses a static permittivity of 10.9. Of the structures in PBEsol, 16 began from random distortions on the reported site, at charges of +3, +2, +1 and 0. Where PBEsol left other forms near the best there, the lowest few were relaxed in r²SCAN too. That stage found no clearly lower state that is counted. Each of two sites of Zn had its own search through the charges. The numbers here are for the site Zn1, on which the defect costs least in r²SCAN, to within 0.1 eV, in mid-gap.", "With r²SCAN, VASP also ran the states that are stable or nearly so in a larger supercell, of 280 atoms whose images lie 16.2 Å apart, but not every run there finished and came to rest. So they all keep the first cell's energies.", "The levels on the other site are only for information, and are from r²SCAN's energies, counted from HSE06's valence-band top. On Zn2 it costs 0.19 eV more in mid-gap, and has (+1/0) not settled, though that isn't settled. On Zn2 the levels aren't settled, since at a charge of 0 a run didn't finish or didn't settle. So a lower state on another site may have been missed.", "An electron that might trap itself beside it wasn't sought.", "Only the nearest neighbours are listed, so longer bonds may be left out.", "An element's sites are numbered in the order in which the structure lists them.", "Every value leaves out spin–orbit coupling, which in r²SCAN hardly changes the host's gap.", "The host was relaxed with its symmetry kept. On a coarser k-mesh that both codes took, VASP's gap with the supercell's PAW files differs from our DFT code's in HSE06 by −0.052 eV (−1.6%), and in DD-RSH-CAM by −0.070 eV (−1.5%). The conduction-band bottom is set by our DFT code's gap, so depths below it from VASP's cells would change by as much against VASP's own.", "DD-RSH-CAM's share of exact exchange comes from the electronic permittivity in r²SCAN, and wasn't made self-consistent. Fitted to the screening in the random-phase approximation on r²SCAN's bands, its inverse range is 1.46 Å⁻¹.", "The search can still miss a lower structure. In 91 settled defects of a random sample, twelve further random starting structures at each charge that they held lowered the least energy at some Fermi level by over 0.1 eV in 11, in r²SCAN's first supercell. The median of those falls was 0.4 eV (17% of the gap), and the largest 1.9 eV. Counting unstable charges too, 27 of 424 states fell by over 0.1 eV. This record's values include no such further random structures.", "To scale any error here, 0.1 eV is 3.1% of this crystal's gap in HSE06. The tests and other runs of ours that the methods' notes cite mostly used earlier builds of the programs."], "on r²SCAN": ["At a charge of +4, HSE06's search found another spin lower, by up to 2.14 eV. That may not have been run or counted in r²SCAN, so its energy there may be too high, and a level wrong or missing.", "Aligned by the mean electrostatic potential, HSE06's valence-band top lies 0.96 eV below r²SCAN's, and its conduction-band bottom 0.30 eV above r²SCAN's, whose gap is 2.01 eV with the supercell's settings. Unless it is said below, a deep level stays put while those edges move, so its depth changes by that edge's shift.", "At a charge of 0, with four unpaired electrons and 90% of the atoms' spin on one Fe, it has 6 O at 2.05 to 2.19 Å, where Zn had 6 O at 2.05 to 2.21 Å. At a charge of +1, with five unpaired electrons and 85% of the atoms' spin on one Fe, it has 6 O at 1.96 to 2.16 Å, where Zn had 6 O at 2.05 to 2.21 Å. At a charge of +2, with two unpaired electrons and 89% of the atoms' spin on one Fe, it has 6 O at 1.90 to 1.98 Å, where Zn had 6 O at 2.05 to 2.21 Å. At a charge of +3, with three unpaired electrons and 80% of the atoms' spin on one Fe, it has 6 O at 1.86 to 1.97 Å, where Zn had 6 O at 2.05 to 2.21 Å.", "These energies put the crystal 7 meV per atom above its competing phases of other formulas, which is within the functional's error, so it is taken as level with them, which narrows the chemical potentials' range or fixes them.", "At a charge of 0 the defect can capture a hole from the valence-band top, which frees 2.97 eV. The atoms then move, by 1.1 amu^½ Å in mass-weighted distance, and give 0.59 eV to phonons, so the emission peaks at 2.37 eV. Of that relaxation, 0.27 eV is the correction for the cell's size, mostly for the ions' polarisation beyond it. The motion and its forces are only those within the cell. By the forces that set off that motion, the phonons' mean energy is 63 meV, and so the Huang–Rhys factor is 9.4. That makes the band 0.46 eV wide at half its height in the cold, and 0.50 eV at 300 K. The two states' parabolas cross 2.4 eV up, which is the classical barrier to capture without light. Any error in HSE06's gap passes into these energies. Stiff modes rule the phonons' mean energy, so the Huang–Rhys factor is a lower bound. This isn't the light of a transition within Fe's own d or f shells, which wasn't calculated. The hole is taken from its band's edge, though by this method it first traps itself in this crystal, by 0.42 eV, which would lower the zero-phonon line by as much. In our tests of an earlier version of this method in GaN, emission peaks were 0.15 to 0.9 eV too low, or 4 to 26% of its gap.", "At a charge of +4 at least one starting structure didn't settle, or moved atoms too far out for this cell, and is left out. Where Fe has a partly filled d or f shell, its levels are less sure, since r²SCAN misplaces such a shell. The spin isn't settled, since with four unpaired electrons the charge of +2 lies only about 0.10 eV higher than with two. That near the valence-band top, and at so high a charge, (+3/+2) may not lie in the gap at all, given the error of the correction for the cell's size.", "No formation energy is given at a charge of +4, where the spin that lay lowest in PBEsol had some of its charge in a band, so that the one that was kept may be an excited state.", "O₂ is taken as no richer than at 1000 K and 1 bar, and all else is at 0 K. With the Fermi level less than 2.67 eV above the valence-band top its energy is below zero, so it would form until it had pushed the Fermi level back.", "The size correction reaches 1.5 eV, so the energy at a charge of +3 is less sure. The level (+3/+2) lies inside r²SCAN's own valence band, and would leave the gap if it moved with that edge to HSE06's. The level (+2/+1) lies inside r²SCAN's own valence band, and would leave the gap if it moved with that edge to HSE06's. By this method, the last hole at a charge of +3 is bound hardly more deeply, if at all, than one that traps itself in the perfect crystal, which gains 0.42 eV with its self-interaction avoided. So it may belong or pass to the host, and that charge may not be stable. HSE06 often makes so wide a gap too narrow, by a few tenths of an eV or, in the widest, by over 2 eV, so levels may lie further from one edge or both than is given, and one just inside the true gap may be missed. The edges' error also passes into the formation energies of charged states, and of those with a shallow or localised carrier.", "The chemical potentials rest on energies at 0 K in r²SCAN, by our DFT code, of the elements, the host and any competing phases, each relaxed within its symmetry and searched for lower magnetic states in small cells. Those phases were picked from lists of known and predicted crystals by earlier calculations and learned potentials' estimates, so one may have been missed. Unmeasured cells that seem to be only the host with a little of the guest weren't counted."], "on HSE06": ["Our DFT code then relaxed the perfect cell and nine of the defect's structures in HSE06, on the same lattice. The perfect cell's atoms moved by up to 0.02 Å, which gained 0.13 eV, and the defect's structures were given the same moves beforehand. The valence-band top and the gap of 3.31 eV are HSE06's by our DFT code for the crystal's own cell, whose atoms were relaxed likewise, but on a k-mesh and with its symmetry kept. That widened the gap by 0.04 eV.", "At each structure's end our DFT code searched for a lower electronic state, with the net spin free. The atoms were held in that search, so it can miss a state that is lower only once they have moved. At a charge of +4 the state that counts is that search's, with four unpaired electrons, and lies 2.14 eV below the state with no net spin from which the search began, which is part of its gain on relaxing.", "At a charge of +4 the defect was also relaxed from the structure and spin that it has in DD-RSH-CAM, which gave no clearly lower state that it holds tightly. At a charge of +2 the defect was also relaxed from the structure and spin that it has in DD-RSH-CAM, which gave no clearly lower state that it holds tightly.", "As the Fermi level rises through the gap, the defect's charge goes from +2 to +1, then 0. (+2/+1) lies 0.01 eV above the valence-band top and 3.30 eV below the conduction-band bottom. (+1/0) lies 2.78 eV above the valence-band top and 0.53 eV below the conduction-band bottom. No negative state was found to be stable in the gap.", "Counting from the valence-band top, the study from r²SCAN's energies, in HSE06's gap of 3.27 eV on r²SCAN's structure, has (+3/+2) at 0.23 eV; (+2/+1) at 0.69 eV; (+1/0) at 2.97 eV.", "At a charge of 0, with four unpaired electrons and 91% of the atoms' spin on one Fe, it has 6 O at 2.09 to 2.21 Å, where Zn had 6 O at 2.05 to 2.21 Å. At a charge of +1, with five unpaired electrons and 84% of the atoms' spin on one Fe, it has 6 O at 1.96 to 2.14 Å, where Zn had 6 O at 2.05 to 2.21 Å. At a charge of +2, with two unpaired electrons and 90% of the atoms' spin on one Fe, it has 6 O at 1.88 to 1.97 Å, where Zn had 6 O at 2.05 to 2.21 Å.", "The defect's own relaxation in HSE06 gained 2.23 eV at +4, 0.14 eV at +3, 0.04 eV at +2, 0.02 eV at +1 and 0.05 eV at 0.", "At a charge of 0 the defect can capture a hole from the valence-band top, which frees 2.78 eV. The atoms then move, by 1.4 amu^½ Å in mass-weighted distance, and give 0.90 eV to phonons, so the emission peaks at 1.88 eV. Of that relaxation, 0.29 eV is the correction for the cell's size, mostly for the ions' polarisation beyond it. The motion and its forces are only those within the cell. By the forces that set off that motion, the phonons' mean energy is 64 meV, and so the Huang–Rhys factor is 14. That makes the band 0.57 eV wide at half its height in the cold, and 0.62 eV at 300 K. The two states' parabolas cross 0.98 eV up, which is the classical barrier to capture without light. Any error in HSE06's gap passes into these energies. Stiff modes rule the phonons' mean energy, so the Huang–Rhys factor is a lower bound. This isn't the light of a transition within Fe's own d or f shells, which wasn't calculated. This hybrid's light, as it's calculated here, wasn't checked against measurement.", "At a charge of +4 at least one starting structure didn't settle, or moved atoms too far out for this cell, and is left out. Where Fe has a partly filled d or f shell, its levels are less sure, since its starting structures and spins come from semilocal functionals, and a hybrid too can misplace such a shell. That near the valence-band top, and at so high a charge, (+2/+1) may not lie in the gap at all, given the error of the correction for the cell's size.", "HSE06 often makes so wide a gap too narrow, by a few tenths of an eV or, in the widest, by over 2 eV, so levels may lie further from one edge or both than is given, and one just inside the true gap may be missed."], "on DD-RSH-CAM": ["Our DFT code then relaxed the perfect cell and ten of the defect's structures in DD-RSH-CAM, on the same lattice. The perfect cell's atoms moved by up to 0.04 Å, which gained 0.55 eV, and the defect's structures were given the same moves beforehand. The valence-band top and the gap of 4.78 eV are DD-RSH-CAM's by our DFT code for the crystal's own cell, whose atoms were relaxed likewise, but on a k-mesh and with its symmetry kept. That widened the gap by 0.08 eV. DD-RSH-CAM's share of exact exchange falls from 100% at short range to 24% at long range, which is the inverse of the crystal's electronic permittivity, and is half way between at 0.3 Å.", "At a charge of +4 the last holes include some on the host's atoms, up to 6.6 Å from the guest. Their level of 1.01 eV is hardly deeper, if at all, than that of a hole in the perfect crystal, which we estimate at 1.23 eV. So that charge isn't counted. Whether a charge more positive than +1 is stable isn't known.", "At each structure's end our DFT code searched for a lower electronic state, with the net spin free. The atoms were held in that search, so it can miss a state that is lower only once they have moved. At a charge of +4 the state that counts is that search's, with six unpaired electrons, and lies 5.57 eV below the state with no net spin from which the search began, which is part of its gain on relaxing. At a charge of +3 the state that counts is that search's, with seven unpaired electrons, and lies 0.08 eV below the state with three unpaired electrons from which the search began, which is part of its gain on relaxing. At a charge of +2 the state that counts is that search's, with six unpaired electrons, and lies 0.03 eV below the state with four unpaired electrons from which the search began, which is part of its gain on relaxing.", "At a charge of +4 the defect was also relaxed from the structure and spin that it has in HSE06, which gave no clearly lower state that it holds tightly. At a charge of +3 the defect was also relaxed from the structure and spin that it has in HSE06, which gave no clearly lower state that it holds tightly. At a charge of +2 the defect was also relaxed from the structure and spin that it has in HSE06, which gave no clearly lower state that it holds tightly.", "As the Fermi level rises through the gap, the defect's charge seems to go from +4 to +1, then 0. (+4/+1) isn't settled, and came out 1.01 eV above the valence-band top and 3.77 eV below the conduction-band bottom. It takes more than one electron at once (negative U), and there the charge +3 lies 1.19 eV higher and +2 lies 0.44 eV higher. (+1/0) lies 4.27 eV above the valence-band top and 0.51 eV below the conduction-band bottom. No negative state was found to be stable in the gap.", "Counting from the valence-band top, the study from r²SCAN's energies, in HSE06's gap of 3.3 eV, has (+3/+2) at 0.23 eV; (+2/+1) at 0.69 eV; (+1/0) at 2.97 eV. That puts (+3/+2) 3.04 eV, (+2/+1) 2.58 eV and (+1/0) 0.30 eV below HSE06's conduction-band bottom.", "At a charge of 0, with four unpaired electrons and 93% of the atoms' spin on one Fe, it has 6 O at 2.10 to 2.21 Å, where Zn had 6 O at 2.05 to 2.21 Å. At a charge of +1, with five unpaired electrons and 88% of the atoms' spin on one Fe, it has 6 O at 1.98 to 2.11 Å, where Zn had 6 O at 2.05 to 2.21 Å. At a charge of +4, with six unpaired electrons and 56% of the atoms' spin on one Fe, it has 6 O at 1.94 to 2.19 Å, where Zn had 6 O at 2.05 to 2.21 Å.", "The defect's own relaxation in DD-RSH-CAM gained 5.81 eV at +4, 1.03 eV at +3, 0.55 eV at +2, 0.03 eV at +1 and 0.06 eV at 0.", "The following capture's numbers are only for information, and aren't settled, since one of its two states isn't counted as stable. At a charge of +2 the defect can capture an electron from the conduction-band bottom, which frees 4.21 eV. The atoms then move, by 3.4 amu^½ Å in mass-weighted distance, and give 1.53 eV to phonons, so the emission peaks at 2.68 eV. Of that relaxation, 0.29 eV is the correction for the cell's size, mostly for the ions' polarisation beyond it. The motion and its forces are only those within the cell. By the forces that set off that motion, the phonons' mean energy is 48 meV, and so the Huang–Rhys factor is 32. That makes the band 0.64 eV wide at half its height in the cold, and 0.75 eV at 300 K. The two states' parabolas cross 1.2 eV up, which is the classical barrier to capture without light. Any error in DD-RSH-CAM's gap passes into these energies. This capture is at the level (+2/+1), 0.57 eV above the valence-band top and 4.21 eV below the conduction-band bottom. That isn't among the levels above, since the state at a charge of +2 misses being stable by 0.44 eV where it comes nearest. In that state, with six unpaired electrons and 73% of the atoms' spin on one Fe, it has 6 O at 1.95 to 2.18 Å, where Zn had 6 O at 2.05 to 2.21 Å.", "At a charge of +4 at least one starting structure didn't settle, or moved atoms too far out for this cell, and is left out. Where Fe has a partly filled d or f shell, its levels are less sure, since its starting structures and spins come from semilocal functionals, and a hybrid too can misplace such a shell.", "In our tests on oxides of Zn, Cd or main-group metals, DD-RSH-CAM's gap was usually wider than the measured one, in nine of them by 0.7 eV on average. So this gap may be too wide, and levels may lie nearer one edge or both than is given.", "The search can miss holes that are trapped on separate anions, and the hybrid was given a further start for them only where its notes say so, on one choice of atoms. So a state with several holes may lie lower than any here, by some tenths of an eV or more, which would move or add levels on the valence band's side.", "No charge more positive than +4 was calculated, though it may reach one, so a level may be missing, and the formation energy too high."]}, "run_times": ["HSE06 single point, with a search for lower states, in our DFT code (112 atoms): 18 s on one H100.", "HSE06 relaxation, with a search for lower states, in our DFT code (112 atoms): 21 s on one H200.", "HSE06 band edges of the host in our DFT code (28 atoms): 30 s on 16 vCPUs (AMD EPYC).", "HSE06 relaxation of the host's own cell in our DFT code (28 atoms): 87 s on 8 vCPUs (AMD EPYC).", "HSE06 band edges of the host in our DFT code (28 atoms): 61 s on 8 vCPUs (AMD EPYC).", "HSE06 relaxation, with a search for lower states, in our DFT code, 9 runs (112 atoms): 1,086 to 5,783 s each on 16 vCPUs (AMD EPYC, Intel Xeon).", "DD-RSH-CAM single point, with a search for lower states, in our DFT code, 2 runs (112 atoms): 419 to 1,771 s each on 16 vCPUs (AMD EPYC, Intel Xeon).", "DD-RSH-CAM relaxation, with a search for lower states, in our DFT code, 12 runs (112 atoms): 544 to 12,159 s each on 16 vCPUs (AMD EPYC, Intel Xeon).", "DD-RSH-CAM band edges of the host in our DFT code (28 atoms): 41 s on 16 vCPUs (AMD EPYC).", "DD-RSH-CAM relaxation of the host's own cell in our DFT code (28 atoms): 169 s on 8 vCPUs (Intel Xeon).", "DD-RSH-CAM band edges of the host in our DFT code (28 atoms): 123 s on 8 vCPUs (AMD EPYC).", "HSE06 single point, with a search for lower states, in our DFT code (112 atoms): 1,179 s on 16 vCPUs (Intel Xeon).", "HSE06 single point of a reference in our DFT code, 2 runs (1 to 2 atoms): 28 to 72 s each on 8 vCPUs (AMD EPYC).", "r²SCAN single point, with a search for lower states, in our DFT code, 5 runs (112 atoms): 63 to 718 s each on 16 vCPUs (AMD EPYC, Intel Xeon).", "r²SCAN single point of a reference in our DFT code, 2 runs (1 to 2 atoms): 6 to 8 s each on 8 vCPUs (AMD EPYC)."]}